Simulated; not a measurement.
{"formula": "BaWTeO5F2", "space_group": "P2_1/c", "property": "electric field gradients and quadrupole couplings", "method": {"name": "r²SCAN", "program": "dft", "known_error": "In our tests on 74 crystals, 83 quadrupole couplings of various elements lay typically 10% from the measured ones, and within 25% four times in five, though small ones can be far off."}, "notes": ["The gradients are for atoms at rest. Vzz is the tensor's principal value of largest size. A coupling is the size of eQVzz/h, for the isotope's tabulated quadrupole moment Q (Stone, IAEA, INDC(NDS)-0833, 2021). A site's number counts its element's sites in the structure's order.", "Spin–orbit coupling is left out, which can move the gradients at and beside W and Te. In our tests it moved some heavy elements' by next to nothing, and Bi's in Bi₂Se₃ by over half.", "We haven't compared a gradient at W with measurement, so the known error doesn't cover it.", "The remaining notes are on the crystal's structure and ground state.", "In a wide-gap oxide of Ti, V, Nb, Ta, Mo or W, the gap in r²SCAN is typically 0 to 15% below the measured edge of absorption, by our tests."], "structure": {"cell": {"a": 5.488, "b": 9.968, "c": 12.33, "beta": 115.14}, "sites": [["Ba", "4e", 0.0793, 0.044, 0.3378], ["W", "4e", 0.3875, 0.2349, 0.641], ["Te", "4e", 0.4287, 0.6114, 0.5714], ["O", "4e", 0.2657, 0.736, 0.7684], ["O", "4e", 0.2885, 0.0984, 0.15], ["O", "4e", 0.2925, 0.1617, 0.7588], ["O", "4e", 0.2897, 0.5147, 0.408], ["O", "4e", 0.4083, 0.2495, 0.9852], ["F", "4e", 0.0002, 0.6715, 0.9718], ["F", "4e", 0.4163, 0.0309, 0.5999]], "relaxed_in": "r²SCAN", "starting_structure": "a measured one from the Crystallography Open Database"}, "values": {"sites": {"Ba": {"Vzz_1e21_V_per_m2": -7.39, "asymmetry": 0.66, "isotope": "137Ba", "quadrupole_coupling_size_MHz": 42.2, "highest_NQR_line_MHz": 22.6}, "W": {"Vzz_1e21_V_per_m2": 12.3, "asymmetry": 0.51}, "Te": {"Vzz_1e21_V_per_m2": -49.3, "asymmetry": 0.02}, "O1": {"Vzz_1e21_V_per_m2": 3.15, "asymmetry": 0.78, "Vzz_axis": "at 89° to its shortest bond (to W)", "isotope": "17O", "quadrupole_coupling_size_MHz": 1.95, "highest_NQR_line_MHz": 0.534}, "O2": {"Vzz_1e21_V_per_m2": 2.92, "asymmetry": 0.56, "Vzz_axis": "at 75° to its shortest bond (to W)", "isotope": "17O", "quadrupole_coupling_size_MHz": 1.81, "highest_NQR_line_MHz": 0.515}, "O3": {"Vzz_1e21_V_per_m2": 6.82, "asymmetry": 0.16, "Vzz_axis": "at 45° to its shortest bond (to W)", "isotope": "17O", "quadrupole_coupling_size_MHz": 4.22, "highest_NQR_line_MHz": 1.26}, "O4": {"Vzz_1e21_V_per_m2": 10.6, "asymmetry": 0.7, "Vzz_axis": "at 23° to its shortest bond (to Te)", "isotope": "17O", "quadrupole_coupling_size_MHz": 6.58, "highest_NQR_line_MHz": 1.83}, "O5": {"Vzz_1e21_V_per_m2": 10.7, "asymmetry": 0.28, "Vzz_axis": "towards a neighbouring Te", "isotope": "17O", "quadrupole_coupling_size_MHz": 6.65, "highest_NQR_line_MHz": 1.96}, "F1": {"Vzz_1e21_V_per_m2": 5.68, "asymmetry": 0.11}, "F2": {"Vzz_1e21_V_per_m2": 5.94, "asymmetry": 0.13}}}, "ground_state": {"method": "r²SCAN", "program": "dft", "energy_above_hull_meV_per_atom": 0, "magnetic_order": "none"}, "notes_on_the_results": {"notes": ["By Löwdin's projections, O3's p orbital along the axis of Vzz holds 1.52 electrons, and the two across it 1.71 each on average; O4's p orbital along the axis of Vzz holds 1.47 electrons, and the two across it 1.77 each on average; O5's p orbital along the axis of Vzz holds 1.48 electrons, and the two across it 1.77 each on average. These counts move charge from anions to cations, so they compare only between sites with like neighbours, and to about 0.03 electron. In our tests such counts followed large changes of a gradient, but not always those of about 10%."]}, "run_times": {"this_property": ["r²SCAN single point with electric field gradients (40 atoms, 72 k-points): 25 s on 16 vCPUs (AMD EPYC).", "r²SCAN single point (40 atoms, 72 k-points): 39 s on 16 vCPUs (AMD EPYC).", "Together these used 17 vCPU-minutes."]}}